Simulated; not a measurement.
{"formula": "Eu2ZnGe2OS6", "space_group": "P-42_1m", "property": "relaxed structure and ground state", "method": {"name": "optB86b-vdW", "program": "VASP 6.6.1", "in_general": "The crystal is relaxed with density functional theory in VASP, a plane-wave PAW code, using optB86b-vdW, a nonlocal van der Waals functional, with spin. DFT starts from a learned potential's guess (PET-MAD or PET-OMat) where that lies near the starting structure, and from the starting structure too where the guess goes far. A few collinear magnetic orders are tried wherever a moment survives, and the relaxation keeps the starting symmetry unless such an order lowers it. All this is at 0 K, for perfectly ordered crystals, without zero-point energy, spin–orbit coupling or a Hubbard U. VASP gives the energies, forces and stresses, and our own optimiser moves the atoms and the cell, with the stress corrected for the finite cutoff.", "caveats": ["The ground state's runs didn't search the filling of the open d or f shell, so a state of lower energy, perhaps with a gap, may have been missed."]}, "caution": "Some of these results are doubtful; see the notes after them.", "values": {"volume_Å3_per_atom": 22.12, "density_g_per_cm3": 4.52, "formation_energy_eV_per_atom": -1.312, "band_gap_eV": 0.0, "magnetic_order": "antiferromagnetic", "net_spin_moment_μB_per_formula_unit": 0.0, "largest_atomic_spin_moment_μB": 6.69}, "structure": {"cell": {"a": 9.33, "c": 6.099}, "sites": [["Eu", "4e", 0.8444, 0.6556, -0.0003], ["Ge", "4e", 0.8708, 0.3708, 0.5811], ["Zn", "2b", 0.5, 0.5, 0.5], ["S", "8f", 0.6709, 0.4363, 0.7577], ["S", "4e", 0.8651, 0.3651, 0.2224], ["O", "2c", 0, 0.5, 0.7102]], "relaxed_in": "optB86b-vdW", "starting_structure": "a measured one from the Crystallography Open Database", "before_relaxation": {"space_group": "P-42_1m", "cell": {"a": 9.384, "c": 6.151}, "sites": [["Eu", "4e", 0.8422, 0.6578, 0.002], ["Ge", "4e", 0.8729, 0.3729, 0.5793], ["Zn", "2b", 0.5, 0.5, 0.5], ["S", "8f", 0.6759, 0.4372, 0.7482], ["S", "4e", 0.8651, 0.3651, 0.2311], ["O", "2c", 0, 0.5, 0.6976]]}}, "measured": ["The calculation began from the structure of COD 7249574 (Wang et al., CrystEngComm, 2024, doi:10.1039/D4CE01051E)."], "notes_on_the_results": {"notes": ["Relaxed Eu₂ZnGe₂OS₆: space group P-42_1m, 24 atoms in the primitive cell, 22.12 Å³ per atom, 4.52 g/cm³", "Neighbours: Eu has 1 O at 2.71 Å and 7 S at 3.00 to 3.08 Å. Ge has 1 O at 1.88 Å and 3 S (1 at 2.19 and 2 at 2.24 Å) [GeOS₃ tetrahedron, angles 99 to 118°]. Zn has 4 S at 2.32 Å [ZnS₄ tetrahedron, angles 95 to 117°]. S1 has 1 Ge at 2.24 Å, 1 Zn at 2.32 Å (Ge–S–Zn 108°) and 2 Eu at 3.00 and 3.01 Å. S2 has 1 Ge at 2.19 Å and 3 Eu (2 at 3.04 and 1 at 3.08 Å). O has 2 Ge at 1.88 Å (130° apart) and 2 Eu at 2.71 Å. The shortest Ge–Ge distance is 3.41 Å, Eu–Ge 3.69 Å and Ge–Zn 3.70 Å.", "Formation energy: −1.312 eV per atom, from bcc Eu (space group Im-3m, antiferromagnetic in optB86b-vdW), hcp Zn (space group P6_3/mmc), Ge (space group Fd-3m), O₂ molecules and orthorhombic S₈ (space group Fddd).", "Magnetism: undecided, since the lowest states are too close to rank with confidence. One has a net moment of 14.0 μB per formula unit, and the results here are for another, which is antiferromagnetic, with no net moment. Spins are parallel out to 4.11 Å, and opposed in all of the Eu–Eu pairs at 4.99 Å and in none at 6.10 Å. The spins form (100) layers 1.8 to 2.9 Å apart, two up and two down. The moments within atomic spheres, whose radii are about 0.4 of each atom's shortest bond and so grow with it, are Eu ±6.69 μB.", "No state is clearly lower than this one, of those found from six collinear starts. On the structure relaxed from parallel spins, rougher runs with fewer k-points give the states these energies in meV per Eu, by the share of Eu–Eu pairs that are opposed: none at 4.11 Å, none at 4.99 Å and all at 6.10 Å, −3.6; none at 4.11 Å, all at 4.99 Å and all at 6.10 Å, −3.0; none at 4.11 Å, half at 4.99 Å and all at 6.10 Å, −2.8; this order (none at 4.11 Å, all at 4.99 Å and none at 6.10 Å), −2.4; all at 4.11 Å, half at 4.99 Å and none at 6.10 Å, −2.1; parallel, 0. With the full k-points, and relaxed only where that promised a gain, this state lies 2.6 meV per Eu below parallel spins. Relaxing this order promised next to no gain, so its structure is the one to which the parallel start relaxed.", "Band gap (optB86b-vdW): none, or under 0.05 eV, as the valence and conduction bands touch or nearly do. The density of states at the Fermi level, averaged over about 0.1 eV, is 0.21 per eV per atom. But optB86b-vdW puts europium's filled 4f states too high, which often closes a gap. The electrons here nearly fill whole bands, so the real crystal may well be a semiconductor."], "on_the_method": {"caveats": ["The density of states at the Fermi level, averaged over about 0.1 eV, is 0.21 per eV per atom. But optB86b-vdW puts europium's filled 4f states too high, which often closes a gap."]}}, "run_times": {"this_calculation": ["The learned potential PET-OMat, first guess at the structure, which DFT may not use (24 atoms): 8 s on 4 vCPUs (Intel Xeon).", "VASP, optB86b-vdW single point, 12 runs (spin-polarised): from 3.4 min (24 atoms, 54 k-points, light settings) to 73 min (48 atoms, 3×3×3 k-mesh, light settings) on 32 vCPUs, summing to 3.9 h.", "The learned potential PET-OMat, finite-difference Hessian to precondition DFT's relaxation (24 atoms): 9 s on 4 vCPUs (Intel Xeon).", "VASP, optB86b-vdW relaxation (24 atoms, 54 k-points, spin-polarised, 4 steps): 21 min on 32 vCPUs (AMD EPYC).", "VASP, optB86b-vdW single point with band energies (24 atoms, 108 k-points, bands at 83 k-points, spin-polarised): 45 min on 32 vCPUs (AMD EPYC).", "Together these used 160 vCPU-hours."]}}